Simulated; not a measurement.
{"formula": "K6PbF8", "space_group": "R-3", "property": "Bader charges", "method": {"name": "r²SCAN, with Bader's analysis of the density", "program": "our DFT code", "known_error": "In our tests on over 100 crystals, our DFT code's and VASP's mean charges of an element differed by 0.01 e in the median, and by about 0.3 e at most, in perchlorates, where our DFT code's match a calculation with all the electrons."}, "notes": ["A Bader charge is not an oxidation state: in a salt it's usually smaller, and in an alloy it also counts how the atoms share the space.", "Our own script averages the atoms' charges, and gives any maximum of the density on a bond between two like atoms of a non-metal or metalloid to those atoms.", "The values leave out spin–orbit coupling.", "The remaining notes are on the crystal's structure and ground state.", "Without spin–orbit coupling, the gap in r²SCAN of a halide of Tl or Pb is typically about 10% too narrow.", "With spin–orbit coupling a gap in r²SCAN is usually too narrow, so it needn't be nearer the real one than the gap without."], "values": {"mean_charges_e": {"K": 0.88, "Pb": 1.53, "F": -0.85}, "mean_basin_volumes_Å3": {"K": 19.0, "Pb": 20.3, "F": 17.4}}, "structure": {"cell": {"a": 7.777, "c": 16.069}, "sites": [["K", "18f", 0.0179, 0.4126, 0.9166], ["Pb", "3a", 0, 0, 0], ["F", "6c", 0, 0, 0.3364], ["F", "18f", 0.0119, 0.2613, 0.088]], "relaxed_in": "r²SCAN", "starting_structure": "a calculated one from the Alexandria database"}, "ground_state": {"method": "r²SCAN", "program": "our DFT code", "energy_above_hull_meV_per_atom": 53, "magnetic_order": "none"}, "notes_on_the_results": {"notes": ["The basins leave out 3% of the cell, where the density is under 0.001 electrons per bohr³."]}, "run_times": {"this_property": ["Our DFT code, r²SCAN single point with Bader charges (15 atoms, 162 k-points): 28 s on 4 vCPUs (Intel Xeon)."]}}